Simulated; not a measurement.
{"formula": "Y3RhO", "space_group": "Cmcm", "property": "orbital make-up of the electronic states", "method": {"name": "r²SCAN, with Löwdin's projections of the states", "program": "our DFT code", "known_error": "In our tests on 61 crystals, our DFT code and VASP agreed within 0.05 eV on a centre and 1 point on a share nine times in ten, but another choice of orbitals often changes a share by 10 to 60% of itself, and typically moves a centre by 0.1 eV, or by 0.3 for an early metal's d and 0.7 for a metal's p."}, "notes": ["Our DFT code projects the states on free atoms' orbitals, made orthogonal by Löwdin's method, and our own script averages over energy, so counts and shares are approximate.", "A shell's centre is the mean energy of the middle 80% of its filled states, over all its element's atoms, and its marks are the means around their 10% and 90% points. Its count includes its share of the bonds, so a formally empty shell has one too.", "What a shell has below the lowest energy that is counted, as in the 2s bands of N, O and F, is left out, so its count can be short.", "Energies are from the Fermi level, and states are counted down to −12 eV. A shell may have gaps between its marks, so its centre is a mean and needn't be a level. Weight in a distant band can pull a mark far out, and the centre too.", "Densities of states are of both spins, and are converged to about 5%, except beside narrow peaks and in dips. Those at the Fermi level are averaged over about 0.1 eV, so beside a steep edge they take in its tail.", "The rest of the states lies in shells that aren't named, such as most elements' outer s, or in no orbital, as between the atoms. Most metals' empty p shells aren't projected on, so their neighbours' counts and shares take in part of that weight.", "The d shell of Y is wide enough to take in part of the neighbours' states, so its weight in the filled states and at the Fermi level can be too high."], "caution": "The crystal's structure or ground state is in some doubt; see the notes after the results.", "values": {"filled_shells": {"Y 4d": {"electrons_per_atom": 1.8, "centre_eV": -2.09, "lower_mark_eV": -5.4, "upper_mark_eV": -0.2}, "Rh 4d": {"electrons_per_atom": 8.4, "centre_eV": -2.55, "lower_mark_eV": -3.0, "upper_mark_eV": -1.8}, "O 2p": {"electrons_per_atom": 4.9, "centre_eV": -5.58, "lower_mark_eV": -6.0, "upper_mark_eV": -4.4}}, "states_at_the_fermi_level_per_eV_per_atom": 0.64, "mean_states_per_eV_per_atom_in_ranges_from_the_fermi_level": {"−1.5 to 0 eV": 0.53, "−0.3 to 0 eV": 0.75, "0 to 0.3 eV": 0.65, "0 to 1.5 eV": 0.67}, "shares_at_the_fermi_level_percent": {"Y 4d": 74, "Rh 4d": 10, "O 2p": 1, "the rest": 15}, "states_at_the_fermi_level_per_eV_per_atom_of_its_element": {"Y 4d": 0.79, "Rh 4d": 0.32, "O 2p": 0.038}}, "structure": {"cell": {"a": 3.664, "b": 12.139, "c": 9.134}, "sites": [["Y", "4c", 0, 0.0655, 0.25], ["Y", "8f", 0, 0.3666, 0.0657], ["Rh", "4c", 0, 0.7444, 0.25], ["O", "4a", 0, 0, 0]], "relaxed_in": "r²SCAN", "starting_structure": "a calculated one from the Alexandria database"}, "ground_state": {"method": "r²SCAN", "program": "our DFT code", "energy_above_hull_meV_per_atom": 82, "magnetic_order": "ferromagnetic", "kind_of_order_is_decided_in_this_method": false}, "notes_on_the_results": {"notes": ["Within 1.5 eV of the Fermi level the density of states, per eV and atom and averaged over about 0.1 eV, is highest (0.87) at +0.40 eV. Within 1.5 eV of the Fermi level it is lowest (0.32) at the lower end of that range.", "The remaining notes are on the crystal's structure and ground state.", "The magnetic order is undecided, since a rougher run with opposed spins, which are slight within the atomic spheres, ended near or below parallel spins and wasn't followed up. DFT often gives a metal weak moments that the real one lacks, so this one's may not be real."]}, "run_times": {"this_property": ["Our DFT code, r²SCAN single point with density of states, 3 runs (10 atoms, 2,888-point k-mesh for the density of states, spin-polarised): from 2.3 min (400 k-points) to 2.9 min (1,350 k-points) on 16 vCPUs (AMD EPYC), summing to 7.7 min."]}}